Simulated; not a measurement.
{"formula": "Tl2Pd2O7", "space_group": "Fd-3m", "property": "band gap", "method": {"name": "HSE06, without phonons or spin–orbit coupling, but for the values that name the coupling", "program": "dft", "known_error": "We have no test on such crystals, and in our tests on nine compounds of Pd, Pt or Ir without moments, none an oxide, fluoride or chloride, HSE06 missed the measured gap by 0.3 eV on average, either way."}, "notes": ["If this gap lies between the filled and the empty d levels of Pd, excitations within that shell can absorb light far below it.", "The change that spin–orbit coupling makes to the gap is from HSE06 made self-consistent with it."], "values": {"band_gap_eV": 2.55, "gap_type": "direct", "valence_top_at": "Γ", "conduction_bottom_at": "Γ", "least_direct_gap_eV": 2.55, "band_gap_with_spin_orbit_eV": 2.44, "least_direct_gap_with_spin_orbit_eV": 2.44}, "structure": {"origin_choice": 2, "cell": {"a": 10.136}, "sites": [["Tl", "16c", 0, 0, 0], ["Pd", "16d", 0.5, 0.5, 0.5], ["O", "8a", 0.125, 0.125, 0.125], ["O", "48f", 0.4157, 0.125, 0.125]], "relaxed_in": "r²SCAN", "starting_structure": "a calculated one from the Alexandria database"}, "ground_state": {"method": "r²SCAN", "program": "dft", "energy_above_hull_meV_per_atom": 0, "band_gap_eV": 1.54, "band_gap_with_spin_orbit_eV": 1.43, "magnetic_order": "none"}, "run_times": {"this_property": ["HSE06 single point, 2 runs (22 atoms): 14 s (16 k-points) and 31 s (4×4×4 k-mesh) on 16 vCPUs (Intel Xeon).", "HSE06+SOC single point (22 atoms, 16 k-points): 1.7 min on 16 vCPUs (Intel Xeon).", "Together these used 40 vCPU-minutes."]}}